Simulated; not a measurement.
{"formula": "Mg3V2O8", "space_group": "Cmce", "property": "surface energy and band edges", "of": {"face": "(1 3 0)", "termination": "O (out of MgO2), with MgO (out of MgVO) at 0.48 Å, half a plane of O at 0.85 Å, V (out of MgVO) at 1.19 Å, O at 1.37 Å, MgO (out of MgO2) at 1.62 Å and O at 1.90 Å beneath it as cut"}, "method": {"name": "r²SCAN on a slab, with HSE06 for the band edges that are marked so", "program": "dft", "known_error": "In our tests on ten faces, ionisation energies were on average 0.4 eV off in HSE06 and 0.8 in r²SCAN, and up to 1.1 and 1.7 too low (MgO), and seven faces' affinities 0.3 and 0.4 eV off on average, and up to 0.9 and 1.2; the surface energy is untested."}, "notes": ["The band edges are the crystal's own, and leave out the face's states in the gap.", "The cut isn't flat, but goes round some atoms.", "The cut breaks 22.5 Mg–O (2.02 to 2.14 Å) bonds per nm², for the two new faces together.", "The slab is bare and stoichiometric. A learned potential (PET-OMat) chose its cut and starting positions, from which r²SCAN relaxed it, with its middle held. A reconstruction may have been missed.", "The remaining notes are on the crystal's structure and ground state.", "In our tests on thirteen oxides of pentavalent V, the gap in r²SCAN was from 13% narrower than the measured one to 30% wider, and more often wider."], "caution": "Some of these results are doubtful; see the notes after them.", "structure": {"cell": {"a": 6.031, "b": 11.438, "c": 8.29}, "sites": [["Mg", "4a", 0, 0, 0], ["Mg", "8e", 0.25, 0.1357, 0.25], ["V", "8f", 0, 0.1203, 0.6198], ["O", "8f", 0, 0.0025, 0.2459], ["O", "8f", 0, 0.2481, 0.7264], ["O", "16g", 0.2286, 0.1176, 0.5011]], "relaxed_in": "r²SCAN", "starting_structure": "a calculated one from the Materials Project", "slab": {"atoms": 156, "thickness_A": 19.3, "surface_cell": {"a": 8.29, "b": 10.7, "gamma": 90.0}}}, "values": {"surface_energy_J_per_m2": 0.94, "ionisation_energy_eV": 8.67, "electron_affinity_eV": 4.96, "ionisation_energy_hse06_eV": 9.46, "electron_affinity_hse06_eV": 4.5, "gap_at_face_eV": 2.71, "filled_surface_states_above_valence_top_eV": 1.0, "tensile_surface_stress_averaged_over_directions_N_per_m": 0.2, "outer_atoms_move_out_from_slab_middle_A": {"O": -0.14}}, "ground_state": {"method": "r²SCAN", "program": "dft", "energy_above_hull_meV_per_atom": 0, "magnetic_order": "none"}, "notes_on_the_results": {"notes": ["Relaxing moves Mg atoms by up to 1.3 Å, so the values are of a face that has rearranged, and may no longer end as it was cut.", "The remaining notes are on the crystal's structure and ground state.", "Learned potentials relaxed some other structures of this formula and put them higher, and DFT didn't calculate them, so one may still be lower."]}, "run_times": {"this_property": ["The learned potential PET-OMat, first guess at the structure, which DFT may not use (26 atoms): 13 s on 4 vCPUs (Intel Xeon).", "The learned potential PET-OMat, screening and relaxations of candidate slabs, 4 runs: from 3.6 min (at most 128 atoms, 1 face) to 17 min (at most 128 atoms, 12 faces) on 16 vCPUs (AMD EPYC), summing to 30 min.", "r²SCAN relaxation in a fixed cell, 6 runs (cell with vacuum): from 82 s (52 atoms, 6 k-points, 7 steps) to 11 min (156 atoms, 4 k-points, 6 steps) on 16 vCPUs (AMD EPYC), summing to 23 min.", "r²SCAN single point, 7 runs (cell with vacuum): from 25 s (52 atoms, 12 k-points) to 6.1 min (156 atoms, 6 k-points) on 16 vCPUs (AMD EPYC), summing to 15 min.", "r²SCAN single point, 5 runs: from 14 s (26 atoms, 60 k-points) to 42 s (52 atoms, 4 k-points, cell with vacuum) on 4 vCPUs (AMD EPYC), summing to 1.9 min.", "r²SCAN single point with band energies, 3 runs (cell with vacuum): from 2.9 min (78 atoms, 12 k-points, bands at 16 k-points) to 19 min (156 atoms, 6 k-points, bands at 14 k-points) on 16 vCPUs (AMD EPYC), summing to 25 min.", "r²SCAN single point with band energies, 2 runs (26 atoms, bands at 1 k-point): 8 s (3×3×3 k-mesh) and 10 s (32 k-points) on 4 vCPUs (AMD EPYC).", "HSE06 single point with band energies (26 atoms, 3×3×3 k-mesh, bands at 2 k-points): 51 s on 16 vCPUs (AMD EPYC).", "HSE06 single point (104 atoms, 4 k-points, cell with vacuum): 2.2 h on 32 vCPUs (AMD EPYC).", "HSE06 single point, 2 runs (52 atoms, 4 k-points, cell with vacuum): 6.6 to 9.2 min each on 16 vCPUs (AMD EPYC).", "Together these used 99 vCPU-hours.", "These runs were for 3 cuts of its faces together."]}}